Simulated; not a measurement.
{"formula": "CaCu2F6", "space_group": "C2/m", "property": "altermagnetism and spin splitting", "method": {"name": "r²SCAN+U (U = 3 eV on Cu)", "program": "dft", "known_error": "Its classing of a given order agreed with a second analysis for all 137 antiferromagnets in our tests, so it is as sure as the calculated order and structure."}, "notes": ["The remaining notes are on the crystal's structure and ground state.", "In our tests on five chlorides and bromides, the gap in r²SCAN with a U was up to 1.5 eV too narrow. We have tested no fluoride, whose gap may be several eV too narrow.", "r²SCAN+U can choose the wrong magnetic order, or give one to a crystal that really has none."], "structure": {"cell": {"a": 10.571, "b": 3.838, "c": 7.166, "beta": 123.88}, "sites": [["Ca", "2a", 0, 0, 0], ["Cu", "4i", 0.1744, 0, 0.6072], ["F", "4i", 0.0037, 0, 0.6883], ["F", "4i", 0.2895, 0, 0.3939], ["F", "4i", 0.3513, 0, 0.9003]], "relaxed_in": "r²SCAN+U (U = 3 eV on Cu)", "starting_structure": "a calculated one from the Alexandria database"}, "values": {"is_altermagnet": false, "largest_spin_moment_within_a_sphere_μB": 0.8}, "ground_state": {"method": "r²SCAN+U", "program": "dft", "energy_above_hull_meV_per_atom": 44, "magnetic_order": "antiferromagnetic"}, "notes_on_the_results": {"notes": ["In the calculated order, spins are opposed in all of the Cu–Cu pairs at 3.10 Å and in half at 3.37 Å. The real crystal's pattern can be another.", "It isn't an altermagnet, since a translation takes one spin's atoms to the other's, which makes the two spins' bands the same at every k-point. None of the orders that were searched is one."]}}